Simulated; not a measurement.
{"formula": "Co6Ni3Ir", "space_group": "P2_1/m", "property": "magnetic ground state among collinear orders", "method": {"name": "r²SCAN", "program": "dft", "known_error": "On metals of V to Ni other than oxides and halides in our tests, it told rightly whether a magnet has a net moment or is an antiferromagnet in 82 of 96, made strong magnets' net moments 14% too large on average, and gave moments to 13 of 22 that have no magnetic order. Its competing phases and elements may have used any of our builds. Put on one zero, their energies agreed within 0.13 meV per atom in nine of ten, but about one magnetic run in fifty ended in another state."}, "notes": ["The moments are spins alone, and a site's is that within a sphere whose radius is about 0.4 of its atom's shortest bond.", "A label such as Co1 counts that element's sites, in the structure's order.", "The values with spin–orbit coupling rest on a further run, with no atom moved and the spins started along c. All the others leave it out.", "Moments that are too large can reverse the polarisation's sign, as they do in iron.", "r²SCAN puts the magnetic metals Cr, Fe and Co too low in energy beside many of their compounds, so one that has been made can seem unstable, most of all where that element is among its competing phases.", "In our tests r²SCAN made most magnetic metals' net moments too large, a few by over half. A weak moment can be several times too large, and even a large one may not be real.", "The magnetic orders were compared without spin–orbit coupling, which is strong on Ir, and can change which is lowest."], "caution": "Some of these results are doubtful; see the notes after them.", "structure": {"cell": {"a": 6.646, "b": 4.057, "c": 8.727, "beta": 109.65}, "sites": [["Co", "2e", 0.0054, 0.25, 0.415], ["Co", "2e", 0.1971, 0.25, 0.2184], ["Co", "2e", 0.4065, 0.25, 0.0237], ["Co", "2e", 0.5936, 0.25, 0.321], ["Co", "2e", 0.7992, 0.25, 0.1093], ["Co", "2e", 0.7964, 0.25, 0.6167], ["Ni", "2e", 0.4052, 0.25, 0.518], ["Ni", "2e", 0.6077, 0.25, 0.8164], ["Ni", "2e", 0.9977, 0.25, 0.9198], ["Ir", "2e", 0.2054, 0.25, 0.7203]], "relaxed_in": "r²SCAN", "starting_structure": "a calculated one from the Alexandria database"}, "values": {"magnetic_order": "ferromagnetic", "kind_of_order_is_decided_in_this_method": true, "net_moment_μB_per_formula_unit": 14.05, "magnetisation_T": 1.48, "site_moments_μB": {"Co1": 1.94, "Co2": 2.02, "Co3": 1.99, "Co4": 1.99, "Co5": 1.98, "Co6": 2.0, "Ni1": 0.8, "Ni2": 0.78, "Ni3": 0.79, "Ir": 0.78}, "spin_polarisation_at_fermi_level_percent": -53, "with_spin_orbit": {"sizes_of_spin_moments_μB": {"Co": 1.98, "Ni": 0.78, "Ir": 0.75}, "net_spin_moment_μB_per_formula_unit": 13.94}, "without_it_on_the_same_k_points": {"sizes_of_spin_moments_μB": {"Co": 1.98, "Ni": 0.78, "Ir": 0.78}, "net_spin_moment_μB_per_formula_unit": 14.01}, "list_of_orders": [{"order": "parallel spins", "energy_meV_per_magnetic_atom": 0}, {"order": "spins opposed in all of the Co5–Ni3 pairs at 2.44 Å, none of the Co4–Ni1 pairs at 2.44 Å, all of the Ni3–Ni3 pairs at 2.46 Å, none of the Co3–Co5 pairs at 2.46 Å and none of the Co2–Co5 pairs at 2.49 Å (0.3 to 0.8 μB on Ni)", "energy_meV_per_magnetic_atom": 92}, {"order": "spins opposed in none of the Co4–Ni1 pairs at 2.44 Å, none of the Co3–Co5 pairs at 2.46 Å and all of the Co2–Co5 pairs at 2.49 Å (0.8 μB on only 2/3 of the Ni and 0.4 μB on Ir)", "energy_meV_per_magnetic_atom": 95}]}, "ground_state": {"method": "r²SCAN", "program": "dft", "energy_above_hull_meV_per_atom": 10}, "notes_on_the_results": {"notes": ["By their coarse meshes of k-points, the list's energies can be several meV off.", "The polarisation is averaged over about 0.1 eV, and is negative since it favours the minority spin.", "This is the lowest state found from 46 collinear starts. The list's distances and energies, per Co or Ni atom, are from rougher runs with fewer k-points, on the structure relaxed from parallel spins. With the two compared states relaxed and with the full k-points, the best other state lies 85 meV per Co or Ni atom higher. The list leaves out further states, from +101 up."]}}